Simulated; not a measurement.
{"formula": "Rb2SrThS4", "space_group": "P2/m", "property": "point defect", "of": {"defect": "interstitial H"}, "method": {"name": "HSE06 supercell at one k-point, with the atoms held where r²SCAN+rVV10 left them after a search in PBEsol, and corrected for its size", "program": "VASP 6.6.1, with our DFT code for the band gap and the permittivities, and pydefect 0.10.1 for the correction", "known_error": "Hydrogen's levels were 0.09 eV from measured ones on average in eight semiconductors, though in wide gaps it came out deep where a shallow state is also seen."}, "notes": ["Charges from +1 to −1 were calculated, in a supercell of 48 atoms whose images lie 11.3 Å apart. There, at one mean-value k-point, away from Γ, VASP relaxed twelve defect structures with PBEsol, and then, with r²SCAN+rVV10, the best at each charge that the defect held. A relaxation stops, often at its first step in the second functional, once it is predicted to gain under 4 meV more in the first or 8 meV in the second, and that gain is counted. One that runs out of steps may have up to 50 meV left. The size correction (after Kumagai and Oba) uses a static permittivity of 7.2 to 12.3 by axis.", "VASP then ran HSE06 on four of the defect's structures and on the perfect cell, with the atoms held. Those are the states that were stable in r²SCAN or might become so, and the hybrid hasn't tested any other charge. The valence-band top is the perfect cell's highest level, moved by r²SCAN's step from its k-point to the true top, and the gap of 3.2 eV is HSE06's by our DFT code. These values leave out spin–orbit coupling, which hardly changes the ground state's gap.", "Only its likeliest places were calculated, so a lower one may have been missed. Only the nearest neighbours are listed, so longer bonds may be left out.", "The remaining notes are on the crystal's structure and ground state.", "The gap in r²SCAN+rVV10 is typically 20 to 30% too narrow, by our tests."], "caution": "Some of these results are doubtful; see the notes after them.", "values": {"host_band_gap_eV": 3.2, "stable_charges": [1, -1], "transition_levels": [{"charges": "+1/-1", "above_valence_band_eV": 2.2, "below_conduction_band_eV": 1.0}]}, "structure": {"cell": {"a": 7.405, "b": 4.277, "c": 7.987, "beta": 107.87}, "sites": [["Rb", "1a", 0, 0, 0], ["Rb", "1e", 0.5, 0.5, 0], ["Sr", "1f", 0, 0.5, 0.5], ["Th", "1g", 0.5, 0, 0.5], ["S", "2m", 0.2556, 0, 0.701], ["S", "2n", 0.2831, 0.5, 0.3007]], "relaxed_in": "r²SCAN+rVV10", "starting_structure": "a calculated one from the Alexandria database"}, "ground_state": {"method": "r²SCAN+rVV10", "program": "our DFT code", "energy_above_hull_meV_per_atom": 1, "magnetic_order": "none"}, "notes_on_the_results": {"notes": ["As the Fermi level rises through the gap, the defect's charge goes from +1 to −1. (+1/−1) lies 2.20 eV above the valence-band top and 1.00 eV below the conduction-band bottom. It takes more than one electron at once (negative U), and there the charge 0 lies 0.76 eV higher.", "Counting from the valence-band top, the study from r²SCAN+rVV10's energies, in the same gap, has (+1/−1) at 2.10 eV.", "At a charge of +1, it has 1 S at 1.38 Å. At a charge of −1, it has 1 Th at 2.15 Å and 1 Rb at 2.63 Å.", "Much of the conduction-band bottom lies on Th, whose 5f levels r²SCAN+rVV10 misplaces, so the defect's levels are less sure than usual.", "HSE06 often makes so wide a gap too narrow, by a few tenths of an eV or, in the widest, by over 2 eV, so levels may lie further from one edge or both than is given, and one just inside the true gap may be missed."]}, "run_times": {"this_property": ["Our DFT code, r²SCAN single point, 2 runs (8 atoms): 8 s (36 k-points) and 12 s (168 k-points) on 4 vCPUs.", "Our DFT code, r²SCAN single point with band energies, 3 runs (8 atoms): from 12 s (36 k-points, bands at 30 k-points) to 15 s (36 k-points, bands at 108 k-points) on 4 vCPUs, summing to 40 s.", "Our DFT code, HSE06 single point with band energies (8 atoms, 48 k-points, bands at 4 k-points): 67 s on 16 vCPUs (Intel Xeon).", "Our DFT code, r²SCAN DFPT Γ-point phonons, permittivity and Born charges with their ground state (8 atoms, 60 k-points, further k-points of its own for the field's response): 36 s on 16 vCPUs (Intel Xeon).", "pydefect, finite-size charge corrections, 19 runs: 2 to 3 s each on 4 vCPUs (AMD EPYC), summing to 41 s.", "Its runs, timed or not, include those on the perfect crystal, and the semilocal search for the defect's structures."]}}